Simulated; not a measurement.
{"formula": "La3UO7", "space_group": "Cmcm", "property": "electric field gradients and quadrupole couplings", "method": {"name": "r²SCAN+U (U = 1 eV on uranium)", "program": "dft", "known_error": "In our tests on 74 crystals, none a known magnet or with a U, 83 quadrupole couplings lay typically 10% from the measured ones, but small ones can be far off, and in four salts with nearly degenerate d orbitals Fe's Mössbauer splittings were mostly 1.6 to 3 times too large."}, "notes": ["The gradients are for atoms at rest. Vzz is the tensor's principal value of largest size. A coupling is the size of eQVzz/h, for the isotope's tabulated quadrupole moment Q (Stone, IAEA, INDC(NDS)-0833, 2021). A site's number counts its element's sites in the structure's order.", "Spin–orbit coupling is left out, which can move the gradients at and beside U. In our tests it moved some heavy elements' by next to nothing, and Bi's in Bi₂Se₃ by over half.", "The gradients are those of the magnetic state, whose order, uneven filling of the orbitals or slight distortion can give a site a gradient or an asymmetry that the structure's symmetry forbids. Where it makes a site's atoms differ, the largest is given. An NQR line leaves out the hyperfine field of that order, which would split it.", "The remaining notes are on the crystal's structure and ground state.", "The ground state's moments on uranium are the spins alone, without the orbital moments that spin–orbit coupling brings. The real moments on uranium, and their order, may be quite different, or they may vanish.", "In our tests on UO₂, CeO₂ and CeF₃, the gap in r²SCAN+U was about 1 to 3 eV too narrow (against the measured gaps in Chen and Kaltsoyannis, J. Phys. Chem. C 126, 11426, 2022; Lukens et al., Chemical Science, 2023; and Itoh et al., Journal of Luminescence, 2009).", "With spin–orbit coupling a gap in r²SCAN+U is usually too narrow, so it needn't be nearer the real one than the gap without.", "r²SCAN+U can choose the wrong magnetic order, or give one to a crystal that really has none."], "caution": "Some of these results are doubtful; see the notes after them.", "values": {"sites": {"La1": {"Vzz_1e21_V_per_m2": -15.2, "asymmetry": 0.8, "Vzz_axis": "along c", "isotope": "139La", "quadrupole_coupling_size_MHz": 75.6, "highest_NQR_line_MHz": 15.1}, "La2": {"Vzz_1e21_V_per_m2": -13.3, "asymmetry": 0.82, "Vzz_axis": "towards a neighbouring O", "isotope": "139La", "quadrupole_coupling_size_MHz": 66.5, "highest_NQR_line_MHz": 13.2}, "U": {"Vzz_1e21_V_per_m2": null}, "O1": {"Vzz_1e21_V_per_m2": -2.12, "asymmetry": 0.88, "isotope": "17O", "quadrupole_coupling_size_MHz": 1.31, "highest_NQR_line_MHz": 0.354}, "O2": {"Vzz_1e21_V_per_m2": 1.44, "asymmetry": 0.13, "isotope": "17O", "quadrupole_coupling_size_MHz": 0.892, "highest_NQR_line_MHz": 0.267}, "O3": {"Vzz_1e21_V_per_m2": -1.03, "asymmetry": 0.46, "isotope": "17O", "quadrupole_coupling_size_MHz": 0.635, "highest_NQR_line_MHz": 0.183}, "O4": {"Vzz_1e21_V_per_m2": 1.36, "asymmetry": 0.42, "isotope": "17O", "quadrupole_coupling_size_MHz": 0.84, "highest_NQR_line_MHz": 0.244}}}, "structure": {"cell": {"a": 7.88, "b": 11.267, "c": 8.058}, "sites": [["La", "4a", 0, 0, 0], ["La", "8g", 0.2345, 0.2639, 0.25], ["U", "4b", 0, 0.5, 0], ["O", "4c", 0, 0.1345, 0.25], ["O", "4c", 0, 0.4206, 0.25], ["O", "4c", 0, 0.8708, 0.25], ["O", "16h", 0.2028, 0.3773, 0.5281]], "relaxed_in": "r²SCAN+U (U = 1 eV on uranium)", "starting_structure": "a calculated one from the Alexandria database"}, "ground_state": {"method": "r²SCAN+U", "program": "dft", "energy_above_hull_meV_per_atom": 0, "magnetic_order": "ferromagnetic", "kind_of_order_is_decided_in_this_method": false}, "notes_on_the_results": {"notes": ["In 10²¹ V/m², Vzz comes out as +69.9 (asymmetry 0.06) at U. That isn't given as a value, since the f shell may be partly filled, and this calculation can't be relied on for which of its orbitals are filled.", "Where the asymmetry is near 1, Vzz's sign and axis say little.", "The remaining notes are on the crystal's structure and ground state.", "The magnetic order is undecided, since the lowest states are too close to rank with confidence.", "The electrons with a U may settle in several states, and this is the lowest that a search found in this cell."]}, "run_times": {"this_property": ["r²SCAN+U single point with electric field gradients (22 atoms, 128 k-points, spin-polarised): 20 s on 16 vCPUs (AMD EPYC)."]}}